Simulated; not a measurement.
{"formula": "CaPd4SnP2", "space_group": "P4/mmm", "property": "Bader charges", "method": {"name": "r²SCAN, with Bader's analysis of the density", "program": "our DFT code", "known_error": "In our tests on over 100 crystals, our DFT code's and VASP's mean charges of an element differed by 0.01 e in the median, and by about 0.3 e at most, in perchlorates, where our DFT code's match a calculation with all the electrons."}, "notes": ["A Bader charge is not an oxidation state: in a salt it's usually smaller, and in an alloy it also counts how the atoms share the space.", "Our own script averages the atoms' charges, and gives any maximum of the density on a bond between two like atoms of a non-metal or metalloid to those atoms.", "Electrons between the atoms, as in an electride, count as an atom's unless the density has a maximum there.", "The values leave out spin–orbit coupling."], "structure": {"cell": {"a": 4.246, "c": 7.847}, "sites": [["Ca", "1a", 0, 0, 0], ["Pd", "4i", 0, 0.5, 0.2889], ["Sn", "1b", 0, 0, 0.5], ["P", "2h", 0.5, 0.5, 0.1408]], "relaxed_in": "r²SCAN", "starting_structure": "a calculated one from the Alexandria database"}, "values": {"mean_charges_e": {"Ca": 1.44, "Pd": -0.35, "Sn": 0.67, "P": -0.36}, "mean_basin_volumes_Å3": {"Ca": 12.7, "Pd": 19.1, "Sn": 17.9, "P": 17.1}}, "ground_state": {"method": "r²SCAN", "program": "our DFT code", "energy_above_hull_meV_per_atom": 36, "magnetic_order": "none"}, "run_times": {"this_property": ["Our DFT code, r²SCAN single point with Bader charges (8 atoms, 640 k-points): 21 s on 4 vCPUs (AMD EPYC)."]}}